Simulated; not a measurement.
{"property": "capture of carriers at a defect's level", "host": "Hf₀.₅Zr₀.₅O₂ in hafnia's polar orthorhombic form, with Hf and Zr in alternate (001) planes", "formula": "HfZrO4", "space_group": "Pc", "defect": "C on a site of O next to Y on a site of Hf", "symbol": "C_O–Y_Hf", "level": "(0/-1)", "lies_on": "site 4 of O's 4 kinds (2 Hf and 2 Zr at a mean 2.19 Å in the crystal)", "method": "Every value is calculated by DFT, and not measured, in our plane-wave PAW DFT code. Each is under its method's name: the screened hybrid HSE06; DD-r²SCAN, which is r²SCAN with a share of 1/ε∞ = 0.205 of unscreened exact exchange; the middle-range hybrid HISS; or plain r²SCAN, whose gap is too narrow. The cell has 144 sites, on r²SCAN's lattice, with one mean-value k-point and smooth cutoffs centred on 510 eV (HSE06 and HISS) and 540 eV (DD-r²SCAN and r²SCAN). Each charge's start came from a search of many sites, shapes and spins in r²SCAN and HSE06, on an earlier build. HSE06 relaxed those starts. To find two states that a downhill path joins, one charge's structure is then given the other charge and relaxed. Each method relaxed both states at those spins, and followed each along the line through the minima, with closed shells kept unpolarised. Lower electronic states were searched for at both minima's structures, and not at the other points. The points take a looser SCF tolerance than the default, which moved a test's energy by under 0.2 meV. Where the carrier leaves its orbital on the defect, the difference of the two curves is extended as a straight line. Levels have Kumagai and Oba's correction (Phys. Rev. B 89, 195205), and count from that method's own band edges. The ions beyond the cell are added, as a second vibration that a point charge displaces, to the relaxation energies, Huang–Rhys factors, light, barriers and cross-sections. Cross-sections follow Alkauskas, Yan and Van de Walle (Phys. Rev. B 90, 075202), on each method's anharmonic curves. All take HSE06's electron–phonon coupling with the bands within 26 meV of the edge, uncorrected for the cell's charge, and a point charge's Sommerfeld factor at HSE06's harmonic mean mass. That analysis is by our own code. There is no spin–orbit coupling, dispersion term, vibrational entropy or narrowing of the gap by vibrations.", "lab_check": {"result": "This kind missed most of the marks that were set before it was compared with measurements. Only its levels passed. The figures are HSE06's, mostly for Si, Ge and GaN, and no gate oxide or silicon nitride was checked.", "levels": "Passed in HSE06 and DD-r²SCAN, and missed in the other two. 55 of 57 were found, and missed by 0.13 eV on average (10% of the gap), and by up to 0.67. DD-r²SCAN's missed by 0.13, HISS's by 0.18 and r²SCAN's by 0.28. Differences within a host missed by 0.14 eV, which is 90% of their mean size, though those over 0.2 eV had the right sign in 93% of pairs. The only three in oxides (Ga₂O₃ and ZnO) were all about 0.4 eV too shallow (34 to 71% of their depth). HSE06's gaps of GaN and AlN are 8% too narrow, and the other hybrids' 5 to 16% too wide. Oxides' gaps may be further off.", "relaxation_energies": "Missed. 20 were too large by 0.17 eV on average (53% of the measured mean), as an offset and not a factor, and the other hybrids' were larger still. In GaN about 0.07 eV of that comes from how the measured ones are defined. Changes within a host were good to 28%, and those over 0.1 eV had the right sign in 96% of pairs. Ten phonon energies were 37% too low, largely as they leave out the ions beyond the cell.", "light": "Missed. All 16 energies were too low, by 0.45 eV on average (17%; DD-r²SCAN's missed by 12% and HISS's by 11%) and by up to 1.3 in ZnO, though changes over 0.2 eV within a host all had the right sign. Ten widths in GaN were within 11% on average, but their order was unreliable.", "cross_sections": "Missed badly. 30 of 44 got a value. The 16 that release under three times their relaxation energy were off by a median factor of 10, and by up to 10⁵. The other 14 were off by a median factor of about 6,000, and by up to 10¹⁰ or more, nearly all too low, as were all 7 at attractive centres.", "barriers": "Missed. The cross-sections' own had a value for only 11, which missed by 0.02 eV on average, or as much as their size. Of the 16 classical barriers on the curves, 8 were under 0.1 eV, and the rest were 0.12 to 2.3 eV. So a high barrier or a small cross-section here doesn't show that the real capture is slow."}, "known_error": "A random sample, of 69 levels of 25 defects, was repeated in HSE06 in a cell about twice as large, at one k-point. In gaps over 2 eV the levels moved by 0.3% of the gap on average, the relaxation energies by 1.5% of their mean and the barriers by 5% of theirs. In narrower gaps those were 1.3%, 7% and 27%, the last mostly in a few cases. Cross-sections typically moved under twofold, but at worst by over 10⁵ (in Ge). By the later, fuller set of those repeats, about one in nine distances between the minima, and one in seven Huang–Rhys factors, moved by 10% or more. Searching 26 crossings in all coordinates changed their barriers by about 20% of their mean, and lowered 5 by over 0.1 eV. In a small cell, VASP's HSE06 repeated 172 sums of the two relaxation energies to 0.3% of their mean in the wider gaps, and to 0.5% in the narrower. In one more it ended in another electronic state, and was 55% higher. A barrier that rests on an extended curve is rough. Searching 61 defects again, with three times the random moves, found a lower state at 7 of their 183 stable charges (4%).", "definitions": "Q is the mass-weighted distance along the straight line from the higher charge's minimum (x = 0) to the lower's (x = 1). A charge's relaxation energy is its energy at the other's structure above its own minimum. Its phonon energy is from the cell's curvature along Q about that minimum, and its Huang–Rhys factor counts the phonons in its relaxation. A barrier on the curves is the least classical energy at which the two states meet, with the carrier at its band's edge. Tunnelling or a crossing off the line can make a real activation energy far lower, and a repulsive centre's field adds to it. Marcus's is (released − λ)²/4λ, for the mean relaxation energy λ, where the two are within twofold. A capture is inverted if it releases more than the final charge's relaxation energy. Light's energies are vertical ones, between the level and that band's edge. They're given where they lie in the gap and both charges keep the carrier on the defect, and don't show that it glows. A width is at half height, for a Gaussian. It takes one vibration along the line for all those in the cell, and so is narrower than they would give wherever soft and stiff ones both take part. A cross-section is for direct capture by many phonons alone, into one final structure, and is the coefficient over √(3kT/m), with the density-of-states mass. It leaves out capture through excited or hydrogen-like states, other vibrations, Auger capture and light, so a real one can be far larger. The carrier is taken to be in its band, though many oxides trap holes by themselves. A host's atom between the sites, with an empty site beside it, has sometimes just swung aside by about 1 Å, with its bonds whole. A small v is a vacancy.", "notes_with_values_in_HSE06_unless_they_name_another_method": ["In this host HSE06 traps a hole with no defect, about 0.35 eV from its band's edge. So a defect binds one only by as much as its level is deeper than that.", "Some of these results are doubtful; see the notes after them."], "band_gap_eV": {"HSE06": 5.62, "DD-r²SCAN": 6.33, "HISS": 6.49, "r²SCAN": 4.47}, "level_above_valence_band_eV": {"HSE06": 3.2, "DD-r²SCAN": 3.63, "HISS": 3.87, "r²SCAN": 2.43}, "distance_between_the_minima_u½Å": {"HSE06": 2.47, "DD-r²SCAN": 2.51, "HISS": 2.52, "r²SCAN": 2.45}, "longest_move_of_an_atom_Å": {"HSE06": 0.16, "DD-r²SCAN": 0.18, "HISS": 0.18, "r²SCAN": 0.17}, "part_of_each_relaxation_energy_from_ions_beyond_the_cell_eV": 0.29, "states": [{"charge": 0, "net_spin_μB": 1, "structure_in_HSE06": "One C lies 0.77 Å from a 4-fold site of O, with 1 O at 1.41 Å, 2 Zr at 2.14 to 2.53 Å, 1 Hf at 2.17 Å and 1 Y at 2.55 Å. One Y lies on a 7-fold site of Hf, with 7 O at 2.21 to 2.92 Å and 1 C at 2.55 Å. Those two atoms are 2.55 Å apart. Of the host's other atoms, these have drawn together: Zr–O from 3.23 to 2.64 Å.", "relaxation_energy_eV": {"HSE06": 1.15, "DD-r²SCAN": 1.18, "HISS": 1.24, "r²SCAN": 1.06}, "phonon_energy_meV": {"HSE06": 35, "DD-r²SCAN": 35, "HISS": 36, "r²SCAN": 34}, "Huang_Rhys_factor": {"HSE06": 28.0, "DD-r²SCAN": 29.0, "HISS": 30.0, "r²SCAN": 26.0}}, {"charge": -1, "net_spin_μB": 0, "structure_in_HSE06": "One C lies 0.63 Å from a 4-fold site of O, with 1 O at 1.56 Å, 2 Zr at 2.11 to 2.32 Å, 1 Hf at 2.12 Å and 1 Y at 2.45 Å. One Y lies on a 7-fold site of Hf, with 7 O at 2.22 to 2.96 Å and 1 C at 2.45 Å. Those two atoms are 2.45 Å apart.", "relaxation_energy_eV": {"HSE06": 1.1, "DD-r²SCAN": 1.14, "HISS": 1.2, "r²SCAN": 1.02}, "phonon_energy_meV": {"HSE06": 34, "DD-r²SCAN": 34, "HISS": 35, "r²SCAN": 33}, "Huang_Rhys_factor": {"HSE06": 28.0, "DD-r²SCAN": 28.0, "HISS": 29.0, "r²SCAN": 26.0}}], "electron_capture": {"reaction": "C_O–Y_Hf(0) + e⁻ → C_O–Y_Hf(-1)", "centre": "neutral", "energy_released_eV": {"HSE06": 2.42, "DD-r²SCAN": 2.7, "HISS": 2.62, "r²SCAN": 2.04}, "Marcus's_barrier_eV": {"HSE06": 0.37, "DD-r²SCAN": 0.52, "HISS": 0.4, "r²SCAN": 0.24}, "emitted_light_eV": {"HSE06": 1.31, "DD-r²SCAN": 1.57, "HISS": 1.42, "r²SCAN": 1.02}, "its_width_at_0_K_eV": {"HSE06": 0.52, "DD-r²SCAN": 0.53, "HISS": 0.54, "r²SCAN": 0.5}, "absorbed_light_that_frees_the_carrier_eV": {"HSE06": 3.56, "DD-r²SCAN": 3.88, "HISS": 3.86, "r²SCAN": 3.1}, "direct_multiphonon_cross_section_at_300_K_cm²": {"HSE06": 1e-19, "DD-r²SCAN": 2.6e-21, "HISS": 4e-20, "r²SCAN": 2.7e-18}, "its_range_among_the_hybrids_in_decades": 1.6, "in_HSE06": {"coupling_eV_per_u½Å": 0.011, "coupling_taken_at": "C_O–Y_Hf(-1)", "Sommerfeld_factor_at_300_K": 1.0, "coefficient_at_300_K_cm³_per_s": 8.7e-13, "cross_section_cm²": {"150 K": 2.7e-20, "450 K": 4.3e-19}, "its_activation_energy_near_300_K_eV": 0.08}}, "hole_capture": {"reaction": "C_O–Y_Hf(-1) + h⁺ → C_O–Y_Hf(0)", "centre": "attractive", "energy_released_eV": {"HSE06": 3.2, "DD-r²SCAN": 3.63, "HISS": 3.87, "r²SCAN": 2.43}, "Marcus's_barrier_eV": {"HSE06": 0.96, "DD-r²SCAN": 1.32, "HISS": 1.44, "r²SCAN": 0.46}, "emitted_light_eV": {"HSE06": 2.06, "DD-r²SCAN": 2.45, "HISS": 2.63, "r²SCAN": 1.36}, "its_width_at_0_K_eV": {"HSE06": 0.54, "DD-r²SCAN": 0.54, "HISS": 0.56, "r²SCAN": 0.52}, "absorbed_light_that_frees_the_carrier_eV": {"HSE06": 4.31, "DD-r²SCAN": 4.76, "HISS": 5.07, "r²SCAN": 3.45}, "doubts_on_the_cross_section": "The coupling along the line is very weak, as it is where symmetry forbids it, so other vibrations, or a band just past the edge, may carry the capture. An attractive centre often captures much faster through its hydrogen-like states.", "direct_multiphonon_cross_section_at_300_K_cm²": {"HSE06": "under 1e-24", "DD-r²SCAN": "under 1e-24", "HISS": "under 1e-24", "r²SCAN": 1.6e-20}, "in_HSE06": {"coupling_eV_per_u½Å": 0.0018, "coupling_taken_at": "C_O–Y_Hf(0)", "Sommerfeld_factor_at_300_K": 9.0}}, "agreement_between_methods": {"the_level_lies": {"in the gap's upper half": "HSE06, DD-r²SCAN, HISS and r²SCAN"}, "the_lower_barrier_on_the_curves_is": {"the electron's": "HSE06, DD-r²SCAN, HISS and r²SCAN"}, "the_electron's_capture_is": {"inverted": "HSE06, DD-r²SCAN, HISS and r²SCAN"}, "the_hole's_capture_is": {"inverted": "HSE06, DD-r²SCAN, HISS and r²SCAN"}, "range_of_λ_among_the_hybrids_as_percent_of_its_mean": 8}, "atoms_in_HSE06": {"orbital_that_takes_the_carrier": "By Löwdin's projections at x = 0.5 and one k-point, which can make like atoms differ, it has 46% on C1 (mostly p), 11% on Zr2 (mostly d), 11% on O1 (mostly p) and 6% on Hf1 (mostly d), and 2% on the half of the atoms that is furthest from the defect.", "bonds_and_near_distances_that_change_most_Å_from_0_to_-1": ["Zr2–C1 2.531 → 2.317", "Zr1–O11 2.639 → 2.846", "O1–C1 1.410 → 1.557", "C1–Y1 2.549 → 2.446", "Zr2–O10 2.124 → 2.226", "Zr3–O1 2.423 → 2.322"], "columns": "atom | place at x = 0, in Å from the defect's middle | move to x = 1, in Å | moments at x = 0 and 1, in μB | Bader charges likewise", "nearest_atoms": ["C1 | -0.71 -0.83 0.66 | -0.06 0.15 -0.01 | 0.46 0.00 | -0.57 -1.07", "Y1 | 0.71 0.83 -0.66 | -0.03 -0.03 0.01 | 0.04 0.00 | 2.27 2.24", "Zr1 | 0.76 -1.61 2.00 | -0.08 0.07 -0.09 | 0.03 0.00 | 2.58 2.56", "Hf1 | -1.99 -1.45 -0.97 | 0.06 0.00 0.02 | 0.06 0.00 | 2.65 2.63", "O2 | -0.14 2.64 -1.60 | 0.00 0.01 0.01 | 0.00 0.00 | -1.37 -1.38", "O3 | 1.38 1.89 1.20 | -0.01 -0.01 0.01 | 0.00 0.00 | -1.36 -1.37", "O4 | 1.89 -0.54 -2.06 | 0.00 -0.01 -0.01 | 0.00 0.00 | -1.40 -1.40", "O5 | 2.53 1.95 -1.57 | 0.00 0.00 -0.01 | 0.00 0.00 | -1.37 -1.38", "O6 | 2.17 -0.50 0.59 | 0.00 0.01 -0.01 | 0.01 0.00 | -1.39 -1.39", "O7 | -0.88 -0.15 -2.11 | 0.01 0.00 -0.04 | 0.01 0.00 | -1.39 -1.39", "Zr2 | -2.21 0.86 1.78 | 0.03 -0.07 -0.04 | 0.11 0.00 | 2.68 2.63", "O8 | -0.76 -0.08 3.08 | 0.00 0.02 0.07 | 0.04 0.00 | -1.38 -1.38", "O9 | -3.28 -0.47 0.43 | -0.07 -0.04 -0.01 | 0.01 0.00 | -1.38 -1.38", "Zr3 | -2.22 -4.17 1.77 | 0.02 0.07 0.00 | 0.01 0.00 | 2.74 2.73", "O10 | -2.74 1.91 3.55 | 0.01 -0.01 0.04 | 0.01 0.00 | -1.38 -1.38", "O11 | 2.45 -3.05 3.44 | 0.03 -0.04 0.04 | 0.00 0.00 | -1.40 -1.40"]}, "curves_in_HSE06": {"columns": "x | Q in u½Å | the cell's energy in eV above its own minimum, of C_O–Y_Hf(0) | of C_O–Y_Hf(-1). Brackets mark a point that the curve leaves out, as one charge's electrons are changing their state there or before it, and a dash one that wasn't obtained.", "points": ["-1.19 | -2.95 | 1.415 | 3.819", "-0.80 | -1.97 | 0.612 | 2.602", "-0.40 | -0.98 | 0.147 | 1.584", "0.00 | 0.00 | 0.000 | 0.817", "0.25 | 0.62 | 0.056 | 0.462", "0.50 | 1.24 | 0.221 | 0.206", "0.75 | 1.85 | 0.490 | 0.052", "1.00 | 2.47 | 0.862 | 0.000", "1.41 | 3.48 | 1.686 | 0.144", "1.84 | 4.54 | 2.811 | 0.608", "2.26 | 5.58 | 4.186 | 1.411", "2.69 | 6.65 | (5.681) | 2.614"]}, "host_crystal": {"primitive_cell_Å": ["0.0000 5.0511 0.0000", "-0.0077 0.0000 5.0781", "5.2654 0.0000 -0.0080"], "supercell_matrix": [[-2, 1, -1], [1, -2, -1], [-1, -2, 1]], "nearest_image_Å": 12.5, "means_over_directions_in_r²SCAN": {"optical_permittivity": 4.88, "static_permittivity": 23.6, "mean_longitudinal_optical_phonon_meV": 83}, "masses_of_one_band_and_valley_in_HSE06": {"electron": {"density_of_states": 1.8, "harmonic_mean": 1.8}, "hole": {"density_of_states": 2.5, "harmonic_mean": 1.7}}}, "notes_on_the_results": {"notes_with_values_in_HSE06_unless_they_name_another_method": ["This C_O–Y_Hf(0) lies 0.06 eV above the lowest that was found at that charge, which lies on site 1 of O's 4 kinds (1 Hf and 2 Zr at a mean 2.11 Å in the crystal). The level between the two charges' lowest states, which needs a change of site, is at 3.26 eV from the valence band's edge.", "C_O–Y_Hf(0) is never the lowest charge (a negative U), by at least 0.03 eV: +1 and -1 are equal at 3.29 eV from the valence band's edge, though their lowest states and its own aren't all on one kind of site."]}, "run_times": ["HSE06 relaxation and search for lower electronic states in our DFT code, 4 runs (144 atoms): 31 to 40 s each on one H100.", "HSE06 in our DFT code: both charges' relaxations, the points of both curves, and the searches for lower electronic states (144 atoms): 232 s on one H100.", "HSE06 relaxation of the perfect supercell, and band edges in the primitive cell, in our DFT code (144 atoms): 24 s on one H200.", "HSE06 electron–phonon couplings with the band edges in our DFT code (144 atoms): 148 s on one H100.", "DD-r²SCAN in our DFT code: both charges' relaxations, the points of both curves, and the searches for lower electronic states (144 atoms): 346 s on one H100.", "DD-r²SCAN relaxation of the perfect supercell, and band edges in the primitive cell, in our DFT code (144 atoms): 24 s on one H200.", "HISS in our DFT code: both charges' relaxations, the points of both curves, and the searches for lower electronic states (144 atoms): 313 s on one H100.", "HISS relaxation of the perfect supercell, and band edges in the primitive cell, in our DFT code (144 atoms): 34 s on one H200.", "r²SCAN in our DFT code: both charges' relaxations, the points of both curves, and the searches for lower electronic states (144 atoms): 986 s on 32 vCPUs (Intel Xeon 6975P-C).", "r²SCAN relaxation of the perfect supercell, and band edges in the primitive cell, in our DFT code (144 atoms): 17 s on 32 vCPUs (AMD EPYC)."]}